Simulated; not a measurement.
{"formula": "Yb(OH)2Cl", "space_group": "P2_1/m", "property": "one free layer's structure and bands, and the energy to peel it off the crystal", "method": {"name": "r²SCAN+rVV10, with HSE06 for the gap that is marked so", "program": "dft", "known_error": "Layers with moments or a Hubbard U are all but untested against measurement, and in our tests of r²SCAN+rVV10 on others its exfoliation energies lay within the wide scatter of measurements for three crystals and 35% under the one measurement for a fourth, the gaps of 11 monolayers were on average a fifth narrower than tunnelling spectra give on a substrate (which itself narrows them), and the ionisation energies of three dichalcogenides were within 0.15 eV of the usual values on a substrate, so that with the narrow gaps their affinities came out 0.4 to 0.6 eV too large, while wide-gap BN's ionisation energy was 1.5 eV too small. Those tests were all without HSE06."}, "notes": ["The layers touch through hydrogen atoms and may be held by hydrogen bonds, which hold none of the crystals in our tests.", "The f electrons may fill other orbitals in each run in HSE06 or with spin–orbit coupling, which isn't checked, so those gaps are less sure.", "The layer's other figures leave out spin–orbit coupling.", "The free layer keeps the order of spins that it has within the crystal, and no other was tried.", "The shortest contact between the crystal's layers is H–Cl.", "The layer was relaxed with about 14 Å of vacuum between its images, keeping its symmetry, and wasn't tested for distortions or unstable vibrations. Its cell is converged to about 0.3% by its stress, with any steps made between relaxations in fixed cells.", "The space group and the ground state are the bulk crystal's, as are the sizes of the errors in the later notes, though their warnings about the method hold for the layer too.", "The remaining notes are on the crystal's structure and ground state.", "r²SCAN binds trivalent Yb too weakly, by about 0.6 eV for each Yb atom beyond its usual error, and divalent YbCl₂ by 0.4, in our tests against measurement. It also puts Yb's filled 4f levels too high, which narrows the gap of a compound of divalent Yb or closes it.", "Beside the open 4f shell of trivalent Ce, Eu or Yb, the gap in r²SCAN+rVV10 usually opens at the 4f levels, and was 4 to 8 times too narrow in our tests on five oxides.", "r²SCAN+rVV10 can choose the wrong magnetic order, or give one to a crystal that really has none."], "caution": "Some of these results are doubtful; see the notes after them.", "structure": {"free_layer": {"layer_group_in_its_standard_setting": "p2_1/m11", "cell": {"a": 3.499, "b": 6.129, "gamma": 90.0}, "columns": ["element", "x", "y", "height_Å", "moment_within_its_sphere_μB"], "atoms": [["Yb", 0.75, 0.2529, -0.708, -0.94], ["Yb", 0.25, 0.7471, 0.708, 0.94], ["O", 0.25, 0.9915, -1.056, 0.0], ["O", 0.75, 0.6331, -0.551, 0.01], ["O", 0.25, 0.3669, 0.551, -0.01], ["O", 0.75, 0.0085, 1.056, 0.0], ["H", 0.25, 0.9435, -1.974, 0.0], ["H", 0.75, 0.6845, -1.46, 0.0], ["H", 0.25, 0.3155, 1.46, 0.0], ["H", 0.75, 0.0564, 1.974, 0.0], ["Cl", 0.25, 0.3903, -2.636, 0.01], ["Cl", 0.75, 0.6097, 2.636, -0.01]], "relaxed_in": "r²SCAN+rVV10"}, "bulk_crystal": {"cell": {"a": 6.097, "b": 3.532, "c": 6.545, "beta": 105.83}, "sites": [["Yb", "2e", 0.2162, 0.25, 0.3903], ["O", "2e", 0.0492, 0.25, 0.6628], ["O", "2e", 0.6062, 0.25, 0.4104], ["H", "2e", 0.1424, 0.25, 0.8087], ["H", "2e", 0.6257, 0.25, 0.2683], ["Cl", "2e", 0.7269, 0.25, 0.925]], "relaxed_in": "r²SCAN+rVV10", "starting_structure": "a measured one from the Crystallography Open Database"}}, "values": {"exfoliation_energy_meV_per_Å2": 50.0, "exfoliation_energy_meV_per_atom": 90, "layer_band_gap_eV": 0.71, "layer_gap_is_direct": true, "layer_valence_top_at": "Γ", "layer_conduction_bottom_at": "Γ", "layer_band_gap_hse06_eV": 4.04, "layer_band_gap_with_spin_orbit_eV": 0.75, "layer_ionisation_energy_eV": 7.54, "layer_electron_affinity_eV": 6.84, "layer_magnetic_order": "antiferromagnetic", "layer_thickness_between_outermost_nuclei_Å": 5.27, "layer_strain_when_freed_percent": {"least": -0.9, "greatest": 0.5}, "layer_spacing_in_the_crystal_Å": 6.3, "shortest_contact_between_layers_Å": 2.46}, "ground_state": {"method": "r²SCAN+rVV10", "program": "dft", "energy_above_hull_meV_per_atom": 0, "magnetic_order": "antiferromagnetic"}, "notes_on_the_results": {"notes": ["Where the edges lie is less sure than the gap, since other valleys may come close.", "In HSE06, by the DFT code, at the same positions and without spin–orbit coupling, the layer's gap is 4.04 eV. The crystal's gap in HSE06 is 4.02 eV.", "In the DFT code's r²SCAN+rVV10, the layer's gap is 0.75 eV with spin–orbit coupling and 0.71 eV without. The run with the coupling was started with the spins along the layer's normal."]}, "run_times": {"this_property": ["r²SCAN+rVV10 single point, 8 runs (12 atoms, spin-polarised): from 39 s (45 k-points, cell with vacuum) to 79 s (270 k-points) on 16 vCPUs (AMD EPYC), summing to 7.9 min.", "r²SCAN+rVV10 relaxation in a fixed cell, 5 runs (12 atoms, spin-polarised): from 1.7 min (45 k-points, cell with vacuum, 5 steps) to 2.5 min (270 k-points, 5 steps) on 16 vCPUs (AMD EPYC), summing to 10 min.", "r²SCAN+rVV10 single point with band energies, 5 runs (12 atoms, spin-polarised): from 49 s (45 k-points, bands at 20 k-points, cell with vacuum) to 68 s (45 k-points, bands at 99 k-points, cell with vacuum) on 16 vCPUs (AMD EPYC), summing to 4.7 min.", "HSE06 single point with band energies, 2 runs (12 atoms, spin-polarised): 3.1 min (50 k-points, bands at 3 k-points) and 7.6 min (18 k-points, bands at 4 k-points, cell with vacuum) on 16 vCPUs (AMD EPYC).", "r²SCAN+rVV10+SOC single point with band energies (12 atoms, 30 k-points, bands at 11 k-points): 2.2 min on 16 vCPUs (AMD EPYC).", "Together these used 9.5 vCPU-hours."]}}